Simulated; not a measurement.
{"film": "amorphous LaAlO₃", "guest": "Ta", "charge": "0", "method": "Plane-wave PAW DFT in our DFT code, at Γ, in fixed periodic cells with one added atom of the guest. Many starts were proposed by a learned potential, and r²SCAN found every structure here, with a cutoff of 330 eV, coarse grids and a held total spin. Energies are single points at those structures, with a free spin and the program's search for lower electronic states, in r²SCAN, r²SCAN+rVV10 and PBEsol at 570 eV, and in HSE06 and DD-PBE0 at 510 eV. (The cutoffs are smooth, and the program's warnings quote their upper ends, 10% higher.) Another method may prefer another site, spin or path than r²SCAN's. DD-PBE0 is PBE0 with 1/ε∞ of exact exchange, here 0.29. A full shell with a wide gap was tested for a magnetic state only in r²SCAN. There is no spin–orbit coupling, and no thermal or zero-point term. A cell's highest filled and lowest empty Kohn–Sham levels are given where they lie at the guest, shifted for its images, which can put them outside the gap.", "cells": "The film is modelled by 6 periodic cells, with no surface, which were chosen from 8 for a low energy and a wide gap. First the learned potential PET-MAD-S 1.6 quenched them from the melt at a median rate of about 60 K/ps, with springs to keep hot anions from pairing. r²SCAN, in an earlier build of our DFT code, then aged each by keeping whichever of over 100 local disturbances lowered it, and r²SCAN+rVV10 relaxed it to zero stress. This record uses 2 of them.", "check_against_measurements": "This film and charge haven't been checked. In the method's main check, which it missed, singly charged ions' barriers in SiO₂ and As₂Se₃ were about a quarter too low. Six looser comparisons were from 56% too low to 31% too high, and four disputed or doubtful measurements were missed by factors of 2 to 9.", "known_errors": "Cells' barriers scatter by a median 21% of their mean. A missed chain leaves a barrier too high, and a missed site too low. Searched twice as hard from another seed, 11 barriers under 2.8 eV moved by a mean of 7% (37% at worst). Higher ones are usually too high: 11 moved by a mean of 12% (39% at worst), mostly downwards. The RPA, at r²SCAN's structures, differed from 113 full shells' barriers by a mean of 4%, and VASP's r²SCAN from 14 barriers by 1%. In cells four times as large, 9 barriers at charge +1 moved by a mean of 1.4%, and 3 other saddles weren't found again. Real films have rarer and deeper traps, and other defects, than a few small cells do.", "film_alone": {"atoms_in_a_cell": {"Al": 21, "La": 21, "O": 63}, "density_g_per_cm3": 4.99, "r²SCAN_permittivity_at_Γ_as_a_median_of_three_cells": {"static": 16.14, "optical": 3.48}, "gap_at_Γ_eV": {"r²SCAN": 4.15, "r²SCAN+rVV10": 4.06, "PBEsol": 3.61, "HSE06": 5.2, "DD-PBE0": 6.3}}, "definitions": "A cell's barrier is the highest top on the lowest chain of hops found that takes the guest from its lowest site to a site at least 10 Å away, and counts from the lowest site. The search, in r²SCAN, pulled the guest from the low sites in many directions, ran elastic bands between some of them, converged the saddles that mattered, and relaxed to both sides of each. The other methods were run only at the first site and r²SCAN's one or two highest tops, so they can miss their own highest. It's that atom's own barrier, with no field and no other defect. The charge is the whole cell's, and the barrier has no correction for its images. The film's strain energy is that of its atoms as they stand, with the guest taken away, over the untouched film. Its lasting change compares the last site with the first, each emptied and relaxed. Two of the film's atoms count as bonded up to 0.33 Å over their covalent radii's sum, unless both are Si, Ge, B or P and they share two or more N, O or C neighbours. A bond is listed as broken or made only if their distance also changes by over 0.5 Å, and a metal's contacts with metals, Si or Ge aren't listed.", "this_charge's_mean_energy_over_the_stablest_at_mid-gap_eV": {"r²SCAN": 5.94, "HSE06": 7.03}, "mean_barrier_eV": {"r²SCAN": 3.26, "r²SCAN+rVV10": 3.32, "PBEsol": 2.97, "HSE06": 3.17, "DD-PBE0": 3.24}, "methods_spread_percent_of_r²SCAN's": 11, "methods_agree_on_the_cells'_order": true, "rates": {"about": "log₁₀ of the rate a second of such a move, from each method's mean barrier, with an assumed prefactor of 10¹³ a second, no field, and the film and the charge unchanged. An error of 0.2 eV is 1.5 powers of ten at 400 °C.", "100 °C": {"r²SCAN": -31.0, "r²SCAN+rVV10": -31.8, "PBEsol": -27.1, "HSE06": -29.8, "DD-PBE0": -30.8, "r²SCAN's_slowest_and_fastest_cells": [-34.3, -27.6]}, "400 °C": {"r²SCAN": -11.4, "r²SCAN+rVV10": -11.9, "PBEsol": -9.2, "HSE06": -10.7, "DD-PBE0": -11.3, "r²SCAN's_slowest_and_fastest_cells": [-13.2, -9.5]}}, "by_cell": {"cell 1": {"search": "6 paths that a learned potential proposed, 303 pulls and 10 bands met 209 sites and 35 converged saddles, in 15,376 force calls, of which the last 4,792 gained little or nothing.", "barrier_eV": {"r²SCAN": 3.01, "r²SCAN+rVV10": 3.08, "PBEsol": 2.66, "HSE06": 2.98, "DD-PBE0": 3.06}, "r²SCAN": {"lowest_site": {"film's_bonds_changed": {"broken": {"Al–O": 4, "La–O": 3}, "made": {"Al–O": 3, "La–O": 8}}, "neighbours_Å": "O 1.91, O 2.01, O 2.11", "guest's_Bader_charge_e": 0.57, "cell's_moment_μB": 1.0, "guest's_Hirshfeld_moment_μB": 0.53, "highest_filled_level": {"over_the_film's_valence_edge_eV": 2.83, "share_on_the_guest": 0.44}, "film's_strain_energy_eV": 5.65, "atoms_within_3.6_Å_of_the_guest_xyz": "O -1.33 0.09 -1.37; O 0.86 0.11 1.81; O 1.94 0.15 -0.81; Al -0.76 -0.61 2.45; Al 2.11 -1.19 -1.98; O 1.17 -2.61 -1.50; Al 2.34 1.89 -1.21; La 0.04 2.58 1.99; Al -2.54 -1.07 -2.05; O 2.49 2.38 0.50"}, "highest_top": {"distance_from_the_lowest_site_Å": 5.8, "film's_bonds_changed_since_then": {"broken": {"Al–O": 3, "La–O": 14}, "made": {"Al–O": 4, "La–O": 8}}, "neighbours_Å": "O 1.87, O 1.99, O 2.79, La 2.91, O 2.91, La 2.92, La 3.00", "guest's_Bader_charge_e": 0.66, "cell's_moment_μB": 1.0, "guest's_Hirshfeld_moment_μB": 0.68, "highest_filled_level": {"over_the_film's_valence_edge_eV": 2.79, "share_on_the_guest": 0.4}, "lowest_empty_level": {"over_the_film's_valence_edge_eV": 3.92, "share_on_the_guest": 0.34}, "film's_strain_energy_eV": 4.81, "atoms_within_3.6_Å_of_the_guest_xyz": "O -1.24 0.08 1.40; O 1.53 -1.16 -0.51; Al 0.74 -1.57 -2.06; O 0.39 0.00 -2.76; La 1.04 -0.94 2.54; O -0.36 -2.64 1.17; La 0.96 2.52 1.10; La -1.91 0.38 -2.28; Al -2.87 0.66 1.07; O -0.70 -2.57 -1.87; O 2.31 2.15 -1.19; O -3.16 1.20 -0.53; Al -1.08 -3.28 -0.30"}, "hops": [{"top_eV": 2.91, "neighbours_at_the_top_Å": "O 1.87, O 1.97, La 3.02, La 3.46", "next_site_eV": 1.55, "neighbours_there_Å": "O 2.00, O 2.09, O 2.20, O 2.21, Al 2.78, La 2.81", "guest_moves_Å": 2.6, "film's_largest_move_Å": 3.3, "lesser_sites_passed": 5}, {"top_eV": 2.67, "neighbours_at_the_top_Å": "O 1.85, O 1.92, Al 2.59, Al 2.96, La 3.00, La 3.70", "next_site_eV": 1.63, "neighbours_there_Å": "O 2.13, O 2.14, O 2.14, O 2.25, La 2.59, Al 2.61", "guest_moves_Å": 2.6, "film's_largest_move_Å": 1.9, "lesser_sites_passed": 4}, {"top_eV": 2.62, "neighbours_at_the_top_Å": "O 1.95, O 1.98, Al 2.60, O 2.66, O 2.73, La 2.88, O 2.88", "next_site_eV": 1.71, "neighbours_there_Å": "O 1.87, O 2.03, O 2.17, O 2.41, La 2.86, La 3.20, La 3.55", "guest_moves_Å": 1.5, "film's_largest_move_Å": 2.4, "lesser_sites_passed": 3}, {"top_eV": 3.01, "neighbours_at_the_top_Å": "O 1.87, O 1.99, O 2.79, La 2.91, O 2.91, La 2.92, La 3.00", "next_site_eV": 1.41, "neighbours_there_Å": "O 2.01, O 2.05, O 2.06, O 2.23, La 2.82", "guest_moves_Å": 3.0, "film's_largest_move_Å": 1.0, "lesser_sites_passed": 2}, {"top_eV": 2.68, "top_is": "the highest point of a pull or a band, as no saddle converged", "neighbours_at_the_top_Å": "O 1.87, O 2.08, O 2.11, O 2.28, La 2.85", "next_site_eV": 0.37, "neighbours_there_Å": "O 1.99, O 2.12, O 2.12, O 2.23, La 3.37", "guest_moves_Å": 5.0, "film's_largest_move_Å": 2.0, "lesser_sites_passed": 10}, {"top_eV": 2.66, "neighbours_at_the_top_Å": "O 1.90, O 1.92, O 2.06, La 2.84, La 2.98", "next_site_eV": 1.31, "neighbours_there_Å": "O 1.98, O 1.98, O 2.03, O 2.27, O 2.89, La 2.99", "guest_moves_Å": 3.1, "film's_largest_move_Å": 2.2, "lesser_sites_passed": 4}], "film's_bonds_changed_at_the_end": {"broken": {"Al–O": 3, "La–O": 13}, "made": {"Al–O": 3, "La–O": 9}}, "lasting_change_in_the_film_eV": -1.18}}, "cell 2": {"search": "6 paths that a learned potential proposed, 805 pulls and 27 bands met 426 sites and 78 converged saddles, in 44,743 force calls, of which the last 9,148 gained little or nothing.", "barrier_eV": {"r²SCAN": 3.51, "r²SCAN+rVV10": 3.57, "PBEsol": 3.28, "HSE06": 3.36, "DD-PBE0": 3.41}, "r²SCAN": {"lowest_site": {"film's_bonds_changed": {"broken": {"Al–O": 2, "La–O": 11}, "made": {"Al–O": 3, "La–O": 10}}, "neighbours_Å": "O 1.92, O 1.99, O 2.08, O 2.94", "guest's_Bader_charge_e": 0.83, "cell's_moment_μB": 1.0, "guest's_Hirshfeld_moment_μB": 0.28, "highest_filled_level": {"over_the_film's_valence_edge_eV": 3.13, "share_on_the_guest": 0.45}, "film's_strain_energy_eV": 3.64, "atoms_within_3.6_Å_of_the_guest_xyz": "O 1.50 0.31 -1.16; O -1.25 0.97 1.21; O -0.89 -1.64 0.91; Al 1.67 -1.19 -2.09; O 0.82 -2.48 -1.34; Al 0.08 -2.77 1.84; La 1.58 2.76 -1.13; La -2.54 2.22 -0.21; La 0.10 2.63 2.18; La -0.86 0.77 -3.37; La -1.46 -3.03 -1.23"}, "highest_top": {"distance_from_the_lowest_site_Å": 2.6, "film's_bonds_changed_since_then": {"broken": {"Al–O": 3, "La–O": 20}, "made": {"Al–O": 4, "La–O": 20}}, "neighbours_Å": "O 1.85, O 2.02, La 2.94, La 3.04, La 3.07", "guest's_Bader_charge_e": 0.62, "cell's_moment_μB": 1.0, "guest's_Hirshfeld_moment_μB": 0.63, "highest_filled_level": {"over_the_film's_valence_edge_eV": 2.54, "share_on_the_guest": 0.52}, "lowest_empty_level": {"over_the_film's_valence_edge_eV": 3.83, "share_on_the_guest": 0.41}, "film's_strain_energy_eV": 3.78, "atoms_within_3.6_Å_of_the_guest_xyz": "O -0.24 1.13 1.44; O 1.03 -1.64 -0.58; La -2.93 -0.26 -0.11; Al -0.13 -2.59 -1.53; O -1.80 -2.07 -1.28; La 2.31 0.14 1.98; O 0.81 0.96 -2.80; La 0.55 2.94 -0.71; Al 2.76 -1.79 -1.02; Al -1.45 1.99 2.42; O 2.79 2.21 0.20"}, "hops": [{"top_eV": 3.35, "top_is": "the highest point of a pull or a band, as no saddle converged", "neighbours_at_the_top_Å": "O 1.87, O 1.99, O 2.49, O 2.63, Al 2.67, La 3.20", "next_site_eV": 1.1, "neighbours_there_Å": "O 1.94, O 2.05, O 2.12, Al 2.59, La 3.01", "guest_moves_Å": 2.2, "film's_largest_move_Å": 2.6, "lesser_sites_passed": 5}, {"top_eV": 2.13, "top_is": "the highest point of a pull or a band, as no saddle converged", "neighbours_at_the_top_Å": "O 1.94, O 2.08, O 2.14, Al 2.59, O 2.82", "next_site_eV": 0.36, "neighbours_there_Å": "O 1.88, O 2.06, O 2.09, Al 2.66, O 2.89, O 2.89, Al 3.06", "guest_moves_Å": 1.1, "film's_largest_move_Å": 1.7}, {"top_eV": 3.51, "neighbours_at_the_top_Å": "O 1.85, O 2.02, La 2.94, La 3.04, La 3.07", "next_site_eV": 1.66, "neighbours_there_Å": "O 1.93, O 2.06, O 2.07, Al 2.74, La 3.27", "guest_moves_Å": 3.6, "film's_largest_move_Å": 1.7, "lesser_sites_passed": 3}, {"top_eV": 2.73, "neighbours_at_the_top_Å": "O 2.01, O 2.05, O 2.07, O 2.63, Al 2.71", "next_site_eV": 1.35, "neighbours_there_Å": "O 2.10, O 2.13, O 2.22, O 2.30, O 2.43, Al 2.60, La 3.37", "guest_moves_Å": 0.9, "film's_largest_move_Å": 1.3, "lesser_sites_passed": 4}, {"top_eV": 3.15, "neighbours_at_the_top_Å": "O 1.83, O 2.08, O 2.30, Al 2.63, O 2.76, La 3.44", "next_site_eV": 1.58, "neighbours_there_Å": "O 1.90, O 1.94, O 2.08, O 2.19", "guest_moves_Å": 4.4, "film's_largest_move_Å": 2.1, "lesser_sites_passed": 8}, {"top_eV": 3.32, "top_is": "the highest point of a pull or a band, as no saddle converged", "neighbours_at_the_top_Å": "O 1.97, O 2.17, O 2.23, O 2.23, O 2.42, O 2.64", "next_site_eV": 2.37, "neighbours_there_Å": "O 1.94, O 2.04, O 2.06, O 2.13, La 2.97", "guest_moves_Å": 2.4, "film's_largest_move_Å": 1.2, "lesser_sites_passed": 4}], "film's_bonds_changed_at_the_end": {"broken": {"Al–O": 7, "La–O": 31}, "made": {"Al–O": 7, "La–O": 25}}, "lasting_change_in_the_film_eV": 0.68}}}, "run_times": ["further relaxations at one charge, in r²SCAN at the searches' cutoff, in our DFT code, 2 runs (106 atoms): 193 to 219 s each on one H100.", "a stretch of the search for hops, in r²SCAN at the searches' cutoff, in our DFT code, 8 runs (106 atoms): 998 to 4,259 s each on one H100.", "searches for saddles and their ends with a learned potential, and not DFT, 4 runs (106 atoms): 333 to 1,217 s each on one shared H100.", "saddles from proposed paths, in r²SCAN at the searches' cutoff, in our DFT code, 2 runs (106 atoms): 584 to 668 s each on one H100.", "bands that could complete a lower chain, in r²SCAN at the searches' cutoff, in our DFT code, 2 runs (106 atoms): 166 to 201 s each on one H100.", "single points in r²SCAN, with the search for lower states, in our DFT code, 8 runs (105 to 106 atoms): 77 to 1,798 s each on 8 vCPUs (AMD EPYC 9755).", "single points in r²SCAN, then r²SCAN+rVV10, then PBEsol, with the search for lower states, in our DFT code, 6 runs (106 atoms): 258 to 1,566 s each on 8 vCPUs (AMD EPYC 9755).", "single points in HSE06, then DD-PBE0, with the search for lower states, in our DFT code, 6 runs (106 atoms): 40 to 105 s each on one H100.", "relaxations of the film with the guest taken out, in r²SCAN at the searches' cutoff, in our DFT code, 2 runs (105 atoms): 371 to 434 s each on 4 vCPUs (AMD EPYC 9755)."]}